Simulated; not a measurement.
{"material": "amorphous Ta₀.₇Al₀.₃O₂.₂ on 4H-SiC", "family": "amorphous insulators on GaN and silicon carbide", "design": {"channel": "4H-SiC", "host": "Ta", "guest": "Al", "share": 0.3, "nitrogen": 0}, "what": "one periodic stack of amorphous Ta₀.₇Al₀.₃O₂.₂ and 4H-SiC(0001), with two interfaces", "formula": "Al9Ta21C120H24O78Si120", "method": "Quenched from the melt with the learned potential PET-MAD, and partly relaxed in r²SCAN with the channel's inner planes held. The barriers use this stack's line-up, HSE06 edges for the channel, and dielectric-dependent PBE0 edges for the vibrating glass. The channel is two mirrored halves, whose backs are capped with hydrogen and face each other across a gap.", "check_against_measurements": {"summary": "Barriers for holes were compared with 18 photoemission values from three groups, mostly of simple oxides on GaN. A change of insulator within one group's values was 0.63 eV off, against 1.03 eV for predicting no change, but among the metal oxides alone it was hardly better than predicting no change. Barriers for electrons failed the same check (1.6 eV off, no better than no change), and oxynitrides, the interface's own dipole and the other properties are unchecked.", "properties": {"barrier for holes": {"bar": "missed, with an error in a change of 0.63 eV, where 0.5 was allowed and predicting no change gives 1.03", "least_change_taken_as_resolved": "0.65 eV"}}, "failed": {"barrier for electrons": "an error in a change of 1.63 eV, against a bar of 0.50 and 1.60 for predicting no change"}}, "known_limit": "Against 12 measured cases on GaN and SiC, ten of this method's conduction edges were within about 0.8 eV, as often high as low. MgO's was about 3 eV too low, and that of an oxide of Al and Ti 1.5 eV too high. So a change in the barrier for electrons between insulators was no better than predicting none.", "caveats": ["By our own rule, a cell is partly crystallised if its cations' strongest Bragg peak is over half a perfect crystal's. Glassy ones have 0.15 to 0.4 of it, and some lie between.", "The hybrid's gaps of these glasses can miss those of real films by about 2 eV either way. Silica's is 9.9 eV against a measured 8.9 (Afanas'ev and Stesmans, 2000), and MgO's barriers on GaN are 2.3 eV for holes and 0.1 for electrons, against a measured 1.2 and 2.8 (Supardan and colleagues, 2019)."], "quench_ps": 13.8, "partly_crystallised": false, "strongest_bragg_peak_of_the_cations": 0.242, "barriers_ev": {"electrons": 0.29, "holes": 2.661}, "r2scan_gap_at_one_k_point_ev": 2.16, "largest_force_left_ev_angstrom": 0.055, "structure_from_learned_potential": {"lattice_angstrom": [[9.228, 5.328, 0.0], [-9.228, 5.328, 0.0], [0.0, 0.0, 45.359]], "sites_fractional": [["Si", 0.9966, 0.5045, 0.6035], ["Si", 0.1668, 0.8419, 0.6044], ["Si", 0.9929, 0.0048, 0.6071], ["Si", 0.167, 0.3359, 0.604], ["Si", 0.3306, 0.6661, 0.6045], ["Si", 0.3342, 0.1701, 0.6042], ["Si", 0.4993, 0.5051, 0.6034], ["Si", 0.6643, 0.8351, 0.6044], ["Si", 0.4964, 0.0025, 0.6047], ["Si", 0.6656, 0.3387, 0.604], ["Si", 0.8289, 0.6703, 0.6038], ["Si", 0.8269, 0.1642, 0.6056], ["C", 0.1658, 0.6715, 0.5911], ["C", 0.3326, 0.0043, 0.5895], ["C", 0.1642, 0.1667, 0.5916], ["C", 0.3322, 0.5017, 0.5895], ["C", 0.4972, 0.835, 0.5911], ["C", 0.4986, 0.3372, 0.5902], ["C", 0.6642, 0.6696, 0.5896], ["C", 0.8298, 0.0015, 0.5902], ["C", 0.6644, 0.1701, 0.5911], ["C", 0.8307, 0.5039, 0.5896], ["C", 0.9971, 0.8381, 0.5917], ["C", 0.997, 0.3344, 0.5918], ["Si", 0.1668, 0.6678, 0.5491], ["Si", 0.3333, 0.0008, 0.5485], ["Si", 0.1658, 0.166, 0.5494], ["Si", 0.3333, 0.5003, 0.5484], ["Si", 0.4996, 0.8336, 0.5492], ["Si", 0.4996, 0.3338, 0.5487], ["Si", 0.6662, 0.6672, 0.5484], ["Si", 0.8329, 0.0002, 0.549], ["Si", 0.6663, 0.1671, 0.5492], ["Si", 0.8327, 0.5006, 0.5485], ["Si", 0.9994, 0.8347, 0.5494], ["Si", 0.9992, 0.3331, 0.5493], ["C", 0.1667, 0.5, 0.5349], ["C", 0.3333, 0.8333, 0.5349], ["C", 0.1667, 1.0, 0.5349], ["C", 0.3333, 0.3333, 0.5349], ["C", 0.5, 0.6667, 0.5349], ["C", 0.5, 0.1667, 0.5349], ["C", 0.6667, 0.5, 0.5349], ["C", 0.8333, 0.8333, 0.5349], ["C", 0.6667, 1.0, 0.5349], ["C", 0.8333, 0.3333, 0.5349], ["C", 0.0, 0.6667, 0.5349], ["C", 0.0, 0.1667, 0.5349], ["Si", 0.1667, 0.5, 0.4931], ["Si", 0.3333, 0.8333, 0.4931], ["Si", 0.1667, 1.0, 0.4931], ["Si", 0.3333, 0.3333, 0.4931], ["Si", 0.5, 0.6667, 0.4931], ["Si", 0.5, 0.1667, 0.4931], ["Si", 0.6667, 0.5, 0.4931], ["Si", 0.8333, 0.8333, 0.4931], ["Si", 0.6667, 1.0, 0.4931], ["Si", 0.8333, 0.3333, 0.4931], ["Si", 0.0, 0.6667, 0.4931], ["Si", 0.0, 0.1667, 0.4931], ["C", 0.1667, 0.6667, 0.4792], ["C", 0.3333, 0.0, 0.4792], ["C", 0.1667, 0.1667, 0.4792], ["C", 0.3333, 0.5, 0.4792], ["C", 0.5, 0.8333, 0.4792], ["C", 0.5, 0.3333, 0.4792], ["C", 0.6667, 0.6667, 0.4792], ["C", 0.8333, 0.0, 0.4792], ["C", 0.6667, 0.1667, 0.4792], ["C", 0.8333, 0.5, 0.4792], ["C", 0.0, 0.8333, 0.4792], ["C", 0.0, 0.3333, 0.4792], ["Si", 0.1667, 0.6667, 0.4376], ["Si", 0.3333, 0.0, 0.4376], ["Si", 0.1667, 0.1667, 0.4376], ["Si", 0.3333, 0.5, 0.4376], ["Si", 0.5, 0.8333, 0.4376], ["Si", 0.5, 0.3333, 0.4376], ["Si", 0.6667, 0.6667, 0.4376], ["Si", 0.8333, 0.0, 0.4376], ["Si", 0.6667, 0.1667, 0.4376], ["Si", 0.8333, 0.5, 0.4376], ["Si", 0.0, 0.8333, 0.4376], ["Si", 0.0, 0.3333, 0.4376], ["C", 1.0, 0.5, 0.4239], ["C", 0.1667, 0.8333, 0.4239], ["C", 0.0, 0.0, 0.4239], ["C", 0.1667, 0.3333, 0.4239], ["C", 0.3333, 0.6667, 0.4239], ["C", 0.3333, 0.1667, 0.4239], ["C", 0.5, 0.5, 0.4239], ["C", 0.6667, 0.8333, 0.4239], ["C", 0.5, 1.0, 0.4239], ["C", 0.6667, 0.3333, 0.4239], ["C", 0.8333, 0.6667, 0.4239], ["C", 0.8333, 0.1667, 0.4239], ["Si", 1.0, 0.5, 0.3821], ["Si", 0.1667, 0.8333, 0.3821], ["Si", 0.0, 0.0, 0.3821], ["Si", 0.1667, 0.3333, 0.3821], ["Si", 0.3333, 0.6667, 0.3821], ["Si", 0.3333, 0.1667, 0.3821], ["Si", 0.5, 0.5, 0.3821], ["Si", 0.6667, 0.8333, 0.3821], ["Si", 0.5, 1.0, 0.3821], ["Si", 0.6667, 0.3333, 0.3821], ["Si", 0.8333, 0.6667, 0.3821], ["Si", 0.8333, 0.1667, 0.3821], ["C", 0.1667, 0.6667, 0.3682], ["C", 0.3333, 0.0, 0.3682], ["C", 0.1667, 0.1667, 0.3682], ["C", 0.3333, 0.5, 0.3682], ["C", 0.5, 0.8333, 0.3682], ["C", 0.5, 0.3333, 0.3682], ["C", 0.6667, 0.6667, 0.3682], ["C", 0.8333, 0.0, 0.3682], ["C", 0.6667, 0.1667, 0.3682], ["C", 0.8333, 0.5, 0.3682], ["C", 0.0, 0.8333, 0.3682], ["C", 0.0, 0.3333, 0.3682], ["H", 0.1667, 0.6667, 0.3446], ["H", 0.3333, 0.0, 0.3446], ["H", 0.1667, 0.1667, 0.3446], ["H", 0.3333, 0.5, 0.3446], ["H", 0.5, 0.8333, 0.3446], ["H", 0.5, 0.3333, 0.3446], ["H", 0.6667, 0.6667, 0.3446], ["H", 0.8333, 0.0, 0.3446], ["H", 0.6667, 0.1667, 0.3446], ["H", 0.8333, 0.5, 0.3446], ["H", 0.0, 0.8333, 0.3446], ["H", 0.0, 0.3333, 0.3446], ["Si", 0.0006, 0.5027, 0.0013], ["Si", 0.1695, 0.839, 0.0005], ["Si", 0.0046, 0.0033, 0.999], ["Si", 0.1698, 0.3406, 0.9998], ["Si", 0.3338, 0.67, 0.0003], ["Si", 0.3346, 0.1684, 0.9999], ["Si", 0.5027, 0.5055, 0.9987], ["Si", 0.6697, 0.8339, 0.9995], ["Si", 0.4982, 0.9959, 0.9992], ["Si", 0.6669, 0.334, 0.9988], ["Si", 0.8316, 0.6644, 0.9997], ["Si", 0.8342, 0.1658, 0.0018], ["C", 0.1675, 0.6701, 0.0142], ["C", 0.3357, 0.0029, 0.0146], ["C", 0.1682, 0.1716, 0.0134], ["C", 0.336, 0.5041, 0.0135], ["C", 0.502, 0.8328, 0.014], ["C", 0.5018, 0.3369, 0.0126], ["C", 0.6685, 0.6677, 0.014], ["C", 0.8362, 0.9999, 0.0137], ["C", 0.6655, 0.1664, 0.0128], ["C", 0.8327, 0.4993, 0.0139], ["C", 0.9994, 0.8336, 0.013], ["C", 0.001, 0.3353, 0.0141], ["Si", 0.1671, 0.6676, 0.0557], ["Si", 0.3339, 0.0005, 0.0556], ["Si", 0.1668, 0.1676, 0.0552], ["Si", 0.3342, 0.5008, 0.0553], ["Si", 0.5002, 0.8329, 0.0553], ["Si", 0.5004, 0.3341, 0.0548], ["Si", 0.6668, 0.6667, 0.0553], ["Si", 0.8339, 0.9995, 0.0554], ["Si", 0.6658, 0.1666, 0.0551], ["Si", 0.8328, 0.4998, 0.0555], ["Si", 0.9996, 0.8334, 0.0551], ["Si", 0.0004, 0.3336, 0.0557], ["C", 0.1667, 0.5, 0.0693], ["C", 0.3333, 0.8333, 0.0693], ["C", 0.1667, 1.0, 0.0693], ["C", 0.3333, 0.3333, 0.0693], ["C", 0.5, 0.6667, 0.0693], ["C", 0.5, 0.1667, 0.0693], ["C", 0.6667, 0.5, 0.0693], ["C", 0.8333, 0.8333, 0.0693], ["C", 0.6667, 1.0, 0.0693], ["C", 0.8333, 0.3333, 0.0693], ["C", 0.0, 0.6667, 0.0693], ["C", 0.0, 0.1667, 0.0693], ["Si", 0.1667, 0.5, 0.111], ["Si", 0.3333, 0.8333, 0.111], ["Si", 0.1667, 1.0, 0.111], ["Si", 0.3333, 0.3333, 0.111], ["Si", 0.5, 0.6667, 0.111], ["Si", 0.5, 0.1667, 0.111], ["Si", 0.6667, 0.5, 0.111], ["Si", 0.8333, 0.8333, 0.111], ["Si", 0.6667, 1.0, 0.111], ["Si", 0.8333, 0.3333, 0.111], ["Si", 0.0, 0.6667, 0.111], ["Si", 0.0, 0.1667, 0.111], ["C", 0.1667, 0.6667, 0.1249], ["C", 0.3333, 0.0, 0.1249], ["C", 0.1667, 0.1667, 0.1249], ["C", 0.3333, 0.5, 0.1249], ["C", 0.5, 0.8333, 0.1249], ["C", 0.5, 0.3333, 0.1249], ["C", 0.6667, 0.6667, 0.1249], ["C", 0.8333, 0.0, 0.1249], ["C", 0.6667, 0.1667, 0.1249], ["C", 0.8333, 0.5, 0.1249], ["C", 0.0, 0.8333, 0.1249], ["C", 0.0, 0.3333, 0.1249], ["Si", 0.1667, 0.6667, 0.1665], ["Si", 0.3333, 0.0, 0.1665], ["Si", 0.1667, 0.1667, 0.1665], ["Si", 0.3333, 0.5, 0.1665], ["Si", 0.5, 0.8333, 0.1665], ["Si", 0.5, 0.3333, 0.1665], ["Si", 0.6667, 0.6667, 0.1665], ["Si", 0.8333, 0.0, 0.1665], ["Si", 0.6667, 0.1667, 0.1665], ["Si", 0.8333, 0.5, 0.1665], ["Si", 0.0, 0.8333, 0.1665], ["Si", 0.0, 0.3333, 0.1665], ["C", 1.0, 0.5, 0.1803], ["C", 0.1667, 0.8333, 0.1803], ["C", 0.0, 0.0, 0.1803], ["C", 0.1667, 0.3333, 0.1803], ["C", 0.3333, 0.6667, 0.1803], ["C", 0.3333, 0.1667, 0.1803], ["C", 0.5, 0.5, 0.1803], ["C", 0.6667, 0.8333, 0.1803], ["C", 0.5, 1.0, 0.1803], ["C", 0.6667, 0.3333, 0.1803], ["C", 0.8333, 0.6667, 0.1803], ["C", 0.8333, 0.1667, 0.1803], ["Si", 1.0, 0.5, 0.222], ["Si", 0.1667, 0.8333, 0.222], ["Si", 0.0, 0.0, 0.222], ["Si", 0.1667, 0.3333, 0.222], ["Si", 0.3333, 0.6667, 0.222], ["Si", 0.3333, 0.1667, 0.222], ["Si", 0.5, 0.5, 0.222], ["Si", 0.6667, 0.8333, 0.222], ["Si", 0.5, 1.0, 0.222], ["Si", 0.6667, 0.3333, 0.222], ["Si", 0.8333, 0.6667, 0.222], ["Si", 0.8333, 0.1667, 0.222], ["C", 0.1667, 0.6667, 0.2359], ["C", 0.3333, 0.0, 0.2359], ["C", 0.1667, 0.1667, 0.2359], ["C", 0.3333, 0.5, 0.2359], ["C", 0.5, 0.8333, 0.2359], ["C", 0.5, 0.3333, 0.2359], ["C", 0.6667, 0.6667, 0.2359], ["C", 0.8333, 0.0, 0.2359], ["C", 0.6667, 0.1667, 0.2359], ["C", 0.8333, 0.5, 0.2359], ["C", 0.0, 0.8333, 0.2359], ["C", 0.0, 0.3333, 0.2359], ["H", 0.1667, 0.6667, 0.2595], ["H", 0.3333, 0.0, 0.2595], ["H", 0.1667, 0.1667, 0.2595], ["H", 0.3333, 0.5, 0.2595], ["H", 0.5, 0.8333, 0.2595], ["H", 0.5, 0.3333, 0.2595], ["H", 0.6667, 0.6667, 0.2595], ["H", 0.8333, 0.0, 0.2595], ["H", 0.6667, 0.1667, 0.2595], ["H", 0.8333, 0.5, 0.2595], ["H", 0.0, 0.8333, 0.2595], ["H", 0.0, 0.3333, 0.2595], ["Ta", 0.9361, 0.5255, 0.8307], ["O", 0.8124, 0.665, 0.6401], ["O", 0.3977, 0.7692, 0.8564], ["O", 0.9742, 0.0174, 0.6427], ["O", 0.8099, 0.4265, 0.8001], ["Ta", 0.9721, 0.3626, 0.7188], ["O", 0.3527, 0.0118, 0.92], ["O", 0.1837, 0.8557, 0.9644], ["O", 0.8719, 0.0149, 0.9072], ["Ta", 0.863, 0.5387, 0.6679], ["O", 0.0614, 0.8647, 0.9121], ["O", 0.8193, 0.024, 0.8477], ["O", 0.8469, 0.9174, 0.7804], ["O", 0.5831, 0.3418, 0.8989], ["Ta", 0.1535, 0.7688, 0.7211], ["O", 0.5009, 0.7362, 0.9138], ["O", 0.3883, 0.4905, 0.7848], ["O", 0.9888, 0.3356, 0.9183], ["O", 0.8146, 0.1512, 0.7957], ["O", 0.1102, 0.3664, 0.7512], ["O", 0.0232, 0.7953, 0.749], ["O", 0.6707, 0.5207, 0.6835], ["O", 0.6657, 0.358, 0.6402], ["Ta", 0.8327, 0.0205, 0.6718], ["O", 0.6066, 0.0619, 0.7577], ["O", 0.8361, 0.156, 0.966], ["O", 0.2006, 0.1809, 0.911], ["O", 0.1572, 0.4624, 0.6929], ["Ta", 0.9295, 0.2023, 0.8308], ["Al", 0.5148, 0.1453, 0.902], ["Ta", 0.8852, 0.7659, 0.7775], ["Ta", 0.1775, 0.0303, 0.9354], ["O", 0.4843, 0.9696, 0.9642], ["Ta", 0.4533, 0.9626, 0.8333], ["O", 0.2448, 0.4919, 0.901], ["Ta", 0.4295, 0.6439, 0.8786], ["O", 0.5117, 0.524, 0.9627], ["O", 0.3864, 0.4269, 0.8717], ["Al", 0.6703, 0.6876, 0.6649], ["O", 0.6013, 0.664, 0.8606], ["Al", 0.5905, 0.6829, 0.9401], ["O", 0.4801, 0.0009, 0.6401], ["Al", 0.5364, 0.4574, 0.788], ["O", 0.8972, 0.5474, 0.9125], ["O", 0.3332, 0.8017, 0.7377], ["Al", 0.2144, 0.3172, 0.8878], ["O", 0.9801, 0.5164, 0.639], ["Al", 0.0979, 0.8462, 0.8396], ["O", 0.5526, 0.3219, 0.7683], ["Ta", 0.6737, 0.95, 0.7765], ["Ta", 0.5956, 0.4804, 0.864], ["O", 0.0626, 0.2169, 0.8657], ["O", 0.1126, 0.5375, 0.8076], ["O", 0.4892, 0.0676, 0.8671], ["O", 0.5421, 0.4186, 0.8259], ["Al", 0.0546, 0.7069, 0.9], ["Ta", 0.3005, 0.4912, 0.6679], ["O", 0.6743, 0.3449, 0.9623], ["Ta", 0.1485, 0.5055, 0.9386], ["O", 0.8494, 0.3877, 0.6912], ["O", 0.5947, 0.8138, 0.7455], ["Al", 0.3279, 0.8542, 0.9432], ["Ta", 0.8368, 0.1502, 0.9254], ["O", 0.793, 0.8403, 0.6874], ["O", 0.3556, 0.1775, 0.6407], ["O", 0.01, 0.5063, 0.9651], ["O", 0.5642, 0.1341, 0.811], ["O", 0.3237, 0.1605, 0.9644], ["O", 0.6715, 0.1419, 0.9128], ["O", 0.8107, 0.1406, 0.6411], ["O", 0.8265, 0.3121, 0.7475], ["O", 0.7892, 0.5296, 0.8548], ["O", 0.0705, 0.6921, 0.8608], ["O", 0.0067, 0.688, 0.6881], ["O", 0.1843, 0.3463, 0.6397], ["O", 0.0276, 0.0098, 0.9632], ["O", 0.269, 0.9189, 0.8237], ["O", 0.4869, 0.6609, 0.6883], ["O", 0.1105, 0.2698, 0.8091], ["O", 0.5047, 0.5131, 0.6403], ["O", 0.1816, 0.8726, 0.64], ["Ta", 0.7306, 0.496, 0.9328], ["O", 0.8165, 0.6399, 0.9635], ["O", 0.1751, 0.3756, 0.9638], ["Ta", 0.5054, 0.3341, 0.6693], ["O", 0.9085, 0.3511, 0.8485], ["O", 0.6374, 0.9749, 0.6921], ["O", 0.9703, 0.7307, 0.8111], ["O", 0.6744, 0.8293, 0.9638], ["Al", 0.9508, 0.0219, 0.8728], ["Ta", 0.3308, 0.983, 0.6683], ["O", 0.6694, 0.8261, 0.6403], ["O", 0.4794, 0.1704, 0.6882], ["O", 0.5482, 0.8751, 0.8074], ["Ta", 0.4914, 0.8168, 0.71], ["O", 0.7019, 0.6122, 0.776], ["O", 0.0605, 0.569, 0.7305], ["O", 0.0321, 0.9432, 0.855], ["O", 0.6601, 0.6062, 0.9135], ["O", 0.198, 0.699, 0.9194], ["O", 0.9302, 0.1728, 0.6999], ["Ta", 0.1922, 0.4375, 0.7867], ["O", 0.3157, 0.6711, 0.9635], ["Ta", 0.6747, 0.2508, 0.777], ["O", 0.2075, 0.9542, 0.7014], ["O", 0.322, 0.6397, 0.6399], ["O", 0.3646, 0.3664, 0.6863], ["O", 0.3331, 0.8187, 0.6853]]}, "structure_after_r2scan": {"lattice_angstrom": [[9.228, 5.328, 0.0], [-9.228, 5.328, 0.0], [0.0, 0.0, 45.359]], "sites_fractional": [["Si", 0.9966, 0.5018, 0.6031], ["Si", 0.167, 0.839, 0.6041], ["Si", 0.9941, 0.002, 0.6062], ["Si", 0.1671, 0.3331, 0.6034], ["Si", 0.3305, 0.663, 0.6041], ["Si", 0.3344, 0.1675, 0.6038], ["Si", 0.4996, 0.5024, 0.603], ["Si", 0.6651, 0.8328, 0.604], ["Si", 0.4965, 0.9991, 0.6046], ["Si", 0.6658, 0.3356, 0.6037], ["Si", 0.8295, 0.6674, 0.6034], ["Si", 0.8271, 0.1612, 0.6052], ["C", 0.1659, 0.6692, 0.591], ["C", 0.3329, 0.0018, 0.5896], ["C", 0.1648, 0.1646, 0.5913], ["C", 0.3324, 0.4993, 0.5893], ["C", 0.4976, 0.8324, 0.5911], ["C", 0.4989, 0.3349, 0.5902], ["C", 0.6648, 0.6673, 0.5895], ["C", 0.8304, 0.9992, 0.5899], ["C", 0.6643, 0.1672, 0.5911], ["C", 0.8309, 0.5013, 0.5895], ["C", 0.9977, 0.8355, 0.5916], ["C", 0.9972, 0.3321, 0.5917], ["Si", 0.1668, 0.6675, 0.549], ["Si", 0.3333, 0.0003, 0.5485], ["Si", 0.166, 0.1656, 0.5491], ["Si", 0.3334, 0.4999, 0.5483], ["Si", 0.4996, 0.8332, 0.5491], ["Si", 0.4997, 0.3335, 0.5485], ["Si", 0.6663, 0.6668, 0.5483], ["Si", 0.8329, 0.9997, 0.5488], ["Si", 0.6662, 0.1666, 0.5491], ["Si", 0.8326, 0.5001, 0.5483], ["Si", 0.9995, 0.834, 0.5492], ["Si", 0.9991, 0.3326, 0.5492], ["C", 0.1667, 0.5, 0.5349], ["C", 0.3333, 0.8333, 0.5349], ["C", 0.1667, 1.0, 0.5349], ["C", 0.3333, 0.3333, 0.5349], ["C", 0.5, 0.6667, 0.5349], ["C", 0.5, 0.1667, 0.5349], ["C", 0.6667, 0.5, 0.5349], ["C", 0.8333, 0.8333, 0.5349], ["C", 0.6667, 1.0, 0.5349], ["C", 0.8333, 0.3333, 0.5349], ["C", 0.0, 0.6667, 0.5349], ["C", 0.0, 0.1667, 0.5349], ["Si", 0.1667, 0.5, 0.4931], ["Si", 0.3333, 0.8333, 0.4931], ["Si", 0.1667, 1.0, 0.4931], ["Si", 0.3333, 0.3333, 0.4931], ["Si", 0.5, 0.6667, 0.4931], ["Si", 0.5, 0.1667, 0.4931], ["Si", 0.6667, 0.5, 0.4931], ["Si", 0.8333, 0.8333, 0.4931], ["Si", 0.6667, 1.0, 0.4931], ["Si", 0.8333, 0.3333, 0.4931], ["Si", 0.0, 0.6667, 0.4931], ["Si", 0.0, 0.1667, 0.4931], ["C", 0.1667, 0.6667, 0.4792], ["C", 0.3333, 0.0, 0.4792], ["C", 0.1667, 0.1667, 0.4792], ["C", 0.3333, 0.5, 0.4792], ["C", 0.5, 0.8333, 0.4792], ["C", 0.5, 0.3333, 0.4792], ["C", 0.6667, 0.6667, 0.4792], ["C", 0.8333, 0.0, 0.4792], ["C", 0.6667, 0.1667, 0.4792], ["C", 0.8333, 0.5, 0.4792], ["C", 0.0, 0.8333, 0.4792], ["C", 0.0, 0.3333, 0.4792], ["Si", 0.1667, 0.6667, 0.4376], ["Si", 0.3333, 0.0, 0.4376], ["Si", 0.1667, 0.1667, 0.4376], ["Si", 0.3333, 0.5, 0.4376], ["Si", 0.5, 0.8333, 0.4376], ["Si", 0.5, 0.3333, 0.4376], ["Si", 0.6667, 0.6667, 0.4376], ["Si", 0.8333, 0.0, 0.4376], ["Si", 0.6667, 0.1667, 0.4376], ["Si", 0.8333, 0.5, 0.4376], ["Si", 0.0, 0.8333, 0.4376], ["Si", 0.0, 0.3333, 0.4376], ["C", 1.0, 0.5, 0.4239], ["C", 0.1667, 0.8333, 0.4239], ["C", 0.0, 0.0, 0.4239], ["C", 0.1667, 0.3333, 0.4239], ["C", 0.3333, 0.6667, 0.4239], ["C", 0.3333, 0.1667, 0.4239], ["C", 0.5, 0.5, 0.4239], ["C", 0.6667, 0.8333, 0.4239], ["C", 0.5, 1.0, 0.4239], ["C", 0.6667, 0.3333, 0.4239], ["C", 0.8333, 0.6667, 0.4239], ["C", 0.8333, 0.1667, 0.4239], ["Si", 1.0, 0.5, 0.3821], ["Si", 0.1667, 0.8333, 0.3821], ["Si", 0.0, 0.0, 0.3821], ["Si", 0.1667, 0.3333, 0.3821], ["Si", 0.3333, 0.6667, 0.3821], ["Si", 0.3333, 0.1667, 0.3821], ["Si", 0.5, 0.5, 0.3821], ["Si", 0.6667, 0.8333, 0.3821], ["Si", 0.5, 1.0, 0.3821], ["Si", 0.6667, 0.3333, 0.3821], ["Si", 0.8333, 0.6667, 0.3821], ["Si", 0.8333, 0.1667, 0.3821], ["C", 0.1667, 0.6667, 0.3682], ["C", 0.3333, 0.0, 0.3682], ["C", 0.1667, 0.1667, 0.3682], ["C", 0.3333, 0.5, 0.3682], ["C", 0.5, 0.8333, 0.3682], ["C", 0.5, 0.3333, 0.3682], ["C", 0.6667, 0.6667, 0.3682], ["C", 0.8333, 0.0, 0.3682], ["C", 0.6667, 0.1667, 0.3682], ["C", 0.8333, 0.5, 0.3682], ["C", 0.0, 0.8333, 0.3682], ["C", 0.0, 0.3333, 0.3682], ["H", 0.1667, 0.6667, 0.3446], ["H", 0.3333, 0.0, 0.3446], ["H", 0.1667, 0.1667, 0.3446], ["H", 0.3333, 0.5, 0.3446], ["H", 0.5, 0.8333, 0.3446], ["H", 0.5, 0.3333, 0.3446], ["H", 0.6667, 0.6667, 0.3446], ["H", 0.8333, 0.0, 0.3446], ["H", 0.6667, 0.1667, 0.3446], ["H", 0.8333, 0.5, 0.3446], ["H", 0.0, 0.8333, 0.3446], ["H", 0.0, 0.3333, 0.3446], ["Si", 0.0009, 0.4993, 0.001], ["Si", 0.1705, 0.8356, 0.0008], ["Si", 0.0052, 0.0005, 0.9991], ["Si", 0.1697, 0.3373, 0.0004], ["Si", 0.3335, 0.6661, 0.0004], ["Si", 0.3346, 0.1646, 0.9995], ["Si", 0.5011, 0.5022, 0.9999], ["Si", 0.6694, 0.8302, 0.9991], ["Si", 0.4981, 0.9925, 0.9989], ["Si", 0.6673, 0.3329, 0.9995], ["Si", 0.8369, 0.6674, 0.0023], ["Si", 0.8338, 0.1626, 0.001], ["C", 0.1672, 0.6668, 0.0141], ["C", 0.3363, 0.0003, 0.0144], ["C", 0.1688, 0.1691, 0.0131], ["C", 0.3347, 0.5011, 0.0142], ["C", 0.5023, 0.83, 0.0137], ["C", 0.5009, 0.3334, 0.0127], ["C", 0.6694, 0.6658, 0.0144], ["C", 0.836, 0.9974, 0.0132], ["C", 0.6659, 0.1644, 0.0124], ["C", 0.8342, 0.4982, 0.0142], ["C", 0.0033, 0.8346, 0.014], ["C", 0.0001, 0.3319, 0.0139], ["Si", 0.1669, 0.6669, 0.0556], ["Si", 0.3341, 0.0001, 0.0555], ["Si", 0.1669, 0.1672, 0.0551], ["Si", 0.3337, 0.5004, 0.0556], ["Si", 0.5003, 0.8323, 0.0553], ["Si", 0.5, 0.3331, 0.055], ["Si", 0.6668, 0.6666, 0.0556], ["Si", 0.8338, 0.9989, 0.0552], ["Si", 0.6657, 0.166, 0.055], ["Si", 0.8332, 0.4993, 0.0558], ["Si", 0.0007, 0.834, 0.0556], ["Si", 0.0, 0.333, 0.0556], ["C", 0.1667, 0.5, 0.0693], ["C", 0.3333, 0.8333, 0.0693], ["C", 0.1667, 1.0, 0.0693], ["C", 0.3333, 0.3333, 0.0693], ["C", 0.5, 0.6667, 0.0693], ["C", 0.5, 0.1667, 0.0693], ["C", 0.6667, 0.5, 0.0693], ["C", 0.8333, 0.8333, 0.0693], ["C", 0.6667, 1.0, 0.0693], ["C", 0.8333, 0.3333, 0.0693], ["C", 0.0, 0.6667, 0.0693], ["C", 0.0, 0.1667, 0.0693], ["Si", 0.1667, 0.5, 0.111], ["Si", 0.3333, 0.8333, 0.111], ["Si", 0.1667, 1.0, 0.111], ["Si", 0.3333, 0.3333, 0.111], ["Si", 0.5, 0.6667, 0.111], ["Si", 0.5, 0.1667, 0.111], ["Si", 0.6667, 0.5, 0.111], ["Si", 0.8333, 0.8333, 0.111], ["Si", 0.6667, 1.0, 0.111], ["Si", 0.8333, 0.3333, 0.111], ["Si", 0.0, 0.6667, 0.111], ["Si", 0.0, 0.1667, 0.111], ["C", 0.1667, 0.6667, 0.1249], ["C", 0.3333, 0.0, 0.1249], ["C", 0.1667, 0.1667, 0.1249], ["C", 0.3333, 0.5, 0.1249], ["C", 0.5, 0.8333, 0.1249], ["C", 0.5, 0.3333, 0.1249], ["C", 0.6667, 0.6667, 0.1249], ["C", 0.8333, 0.0, 0.1249], ["C", 0.6667, 0.1667, 0.1249], ["C", 0.8333, 0.5, 0.1249], ["C", 0.0, 0.8333, 0.1249], ["C", 0.0, 0.3333, 0.1249], ["Si", 0.1667, 0.6667, 0.1665], ["Si", 0.3333, 0.0, 0.1665], ["Si", 0.1667, 0.1667, 0.1665], ["Si", 0.3333, 0.5, 0.1665], ["Si", 0.5, 0.8333, 0.1665], ["Si", 0.5, 0.3333, 0.1665], ["Si", 0.6667, 0.6667, 0.1665], ["Si", 0.8333, 0.0, 0.1665], ["Si", 0.6667, 0.1667, 0.1665], ["Si", 0.8333, 0.5, 0.1665], ["Si", 0.0, 0.8333, 0.1665], ["Si", 0.0, 0.3333, 0.1665], ["C", 1.0, 0.5, 0.1803], ["C", 0.1667, 0.8333, 0.1803], ["C", 0.0, 0.0, 0.1803], ["C", 0.1667, 0.3333, 0.1803], ["C", 0.3333, 0.6667, 0.1803], ["C", 0.3333, 0.1667, 0.1803], ["C", 0.5, 0.5, 0.1803], ["C", 0.6667, 0.8333, 0.1803], ["C", 0.5, 1.0, 0.1803], ["C", 0.6667, 0.3333, 0.1803], ["C", 0.8333, 0.6667, 0.1803], ["C", 0.8333, 0.1667, 0.1803], ["Si", 1.0, 0.5, 0.222], ["Si", 0.1667, 0.8333, 0.222], ["Si", 0.0, 0.0, 0.222], ["Si", 0.1667, 0.3333, 0.222], ["Si", 0.3333, 0.6667, 0.222], ["Si", 0.3333, 0.1667, 0.222], ["Si", 0.5, 0.5, 0.222], ["Si", 0.6667, 0.8333, 0.222], ["Si", 0.5, 1.0, 0.222], ["Si", 0.6667, 0.3333, 0.222], ["Si", 0.8333, 0.6667, 0.222], ["Si", 0.8333, 0.1667, 0.222], ["C", 0.1667, 0.6667, 0.2359], ["C", 0.3333, 0.0, 0.2359], ["C", 0.1667, 0.1667, 0.2359], ["C", 0.3333, 0.5, 0.2359], ["C", 0.5, 0.8333, 0.2359], ["C", 0.5, 0.3333, 0.2359], ["C", 0.6667, 0.6667, 0.2359], ["C", 0.8333, 0.0, 0.2359], ["C", 0.6667, 0.1667, 0.2359], ["C", 0.8333, 0.5, 0.2359], ["C", 0.0, 0.8333, 0.2359], ["C", 0.0, 0.3333, 0.2359], ["H", 0.1667, 0.6667, 0.2595], ["H", 0.3333, 0.0, 0.2595], ["H", 0.1667, 0.1667, 0.2595], ["H", 0.3333, 0.5, 0.2595], ["H", 0.5, 0.8333, 0.2595], ["H", 0.5, 0.3333, 0.2595], ["H", 0.6667, 0.6667, 0.2595], ["H", 0.8333, 0.0, 0.2595], ["H", 0.6667, 0.1667, 0.2595], ["H", 0.8333, 0.5, 0.2595], ["H", 0.0, 0.8333, 0.2595], ["H", 0.0, 0.3333, 0.2595], ["Ta", 0.9303, 0.491, 0.8301], ["O", 0.8124, 0.6589, 0.6399], ["O", 0.3919, 0.7217, 0.8521], ["O", 0.9769, 0.0118, 0.642], ["O", 0.8061, 0.3945, 0.7991], ["Ta", 0.971, 0.349, 0.7173], ["O", 0.3474, 0.9902, 0.9189], ["O", 0.1833, 0.846, 0.9645], ["O", 0.8698, 0.0056, 0.9057], ["Ta", 0.8621, 0.5303, 0.6674], ["O", 0.0574, 0.8463, 0.9124], ["O", 0.8276, 0.9947, 0.8452], ["O", 0.8476, 0.8888, 0.78], ["O", 0.5308, 0.2768, 0.8847], ["Ta", 0.1573, 0.7552, 0.7204], ["O", 0.506, 0.7157, 0.9121], ["O", 0.3844, 0.4568, 0.7804], ["O", 0.987, 0.3239, 0.9175], ["O", 0.8124, 0.1237, 0.7944], ["O", 0.1047, 0.3414, 0.7493], ["O", 0.0269, 0.7787, 0.7484], ["O", 0.6705, 0.5126, 0.6833], ["O", 0.6659, 0.3529, 0.6401], ["Ta", 0.834, 0.0107, 0.6702], ["O", 0.6087, 0.0332, 0.7558], ["O", 0.8349, 0.1498, 0.965], ["O", 0.1974, 0.1597, 0.9101], ["O", 0.156, 0.4529, 0.6919], ["Ta", 0.9329, 0.1746, 0.8288], ["Al", 0.5021, 0.1073, 0.8973], ["Ta", 0.8826, 0.736, 0.7759], ["Ta", 0.1757, 0.014, 0.9359], ["O", 0.4826, 0.9623, 0.964], ["Ta", 0.4476, 0.92, 0.8303], ["O", 0.2516, 0.4682, 0.9027], ["Ta", 0.4337, 0.6139, 0.8772], ["O", 0.5031, 0.5189, 0.9645], ["O", 0.3718, 0.4028, 0.8659], ["Al", 0.6692, 0.6789, 0.6639], ["O", 0.6054, 0.6259, 0.8618], ["Al", 0.5867, 0.6681, 0.9407], ["O", 0.48, 0.9948, 0.6402], ["Al", 0.5325, 0.4254, 0.782], ["O", 0.9068, 0.5369, 0.911], ["O", 0.3351, 0.7857, 0.7376], ["Al", 0.2141, 0.2964, 0.8868], ["O", 0.9803, 0.5115, 0.6387], ["Al", 0.093, 0.8173, 0.8378], ["O", 0.5503, 0.2875, 0.7642], ["Ta", 0.6768, 0.9214, 0.7747], ["Ta", 0.5773, 0.4301, 0.8578], ["O", 0.0638, 0.1955, 0.8643], ["O", 0.1053, 0.4969, 0.8071], ["O", 0.4885, 0.0025, 0.8665], ["O", 0.531, 0.3791, 0.8195], ["Al", 0.0609, 0.6956, 0.8983], ["Ta", 0.3012, 0.4848, 0.667], ["O", 0.6798, 0.3502, 0.9628], ["Ta", 0.1474, 0.4923, 0.9379], ["O", 0.8478, 0.3781, 0.6907], ["O", 0.5982, 0.7896, 0.7434], ["Al", 0.3267, 0.8392, 0.9436], ["Ta", 0.8319, 0.1388, 0.9243], ["O", 0.7934, 0.8314, 0.6864], ["O", 0.3563, 0.1733, 0.6405], ["O", 0.0056, 0.4986, 0.9643], ["O", 0.5567, 0.0972, 0.8094], ["O", 0.3233, 0.1497, 0.9639], ["O", 0.6703, 0.1393, 0.9117], ["O", 0.8102, 0.134, 0.6407], ["O", 0.8236, 0.2885, 0.7463], ["O", 0.7783, 0.4906, 0.8525], ["O", 0.0651, 0.6652, 0.8596], ["O", 0.0072, 0.6765, 0.6881], ["O", 0.1856, 0.3398, 0.6392], ["O", 0.0275, 0.0001, 0.9631], ["O", 0.2632, 0.8817, 0.8217], ["O", 0.4887, 0.6543, 0.687], ["O", 0.1071, 0.2316, 0.8058], ["O", 0.5057, 0.5094, 0.6402], ["O", 0.1812, 0.8669, 0.64], ["Ta", 0.7703, 0.5168, 0.938], ["O", 0.8466, 0.6638, 0.9656], ["O", 0.1733, 0.3681, 0.9641], ["Ta", 0.5044, 0.3263, 0.669], ["O", 0.9004, 0.3163, 0.8475], ["O", 0.6384, 0.9674, 0.6916], ["O", 0.9643, 0.7002, 0.81], ["O", 0.6735, 0.8197, 0.9634], ["Al", 0.9555, 0.0009, 0.8724], ["Ta", 0.3307, 0.9755, 0.6681], ["O", 0.6722, 0.8232, 0.64], ["O", 0.4782, 0.1631, 0.6881], ["O", 0.5462, 0.8383, 0.8046], ["Ta", 0.4941, 0.8084, 0.7092], ["O", 0.7007, 0.5808, 0.772], ["O", 0.0603, 0.5538, 0.73], ["O", 0.0394, 0.9212, 0.8552], ["O", 0.6609, 0.5783, 0.9181], ["O", 0.2015, 0.6856, 0.9183], ["O", 0.9324, 0.1632, 0.6984], ["Ta", 0.1894, 0.4045, 0.7847], ["O", 0.3135, 0.6636, 0.9634], ["Ta", 0.672, 0.2198, 0.7754], ["O", 0.2092, 0.9428, 0.7018], ["O", 0.3216, 0.6344, 0.6396], ["O", 0.3644, 0.3599, 0.686], ["O", 0.3327, 0.8087, 0.685]]}, "definitions": "The barrier for holes is the channel's valence edge less the insulator's, and that for electrons is the insulator's conduction edge less the channel's. By our own rule, the glass's valence edge passes over one filled level for every 20 anions, which in oxides usually puts it 0.2 to 0.7 eV under the highest, and with nitrogen can put it further. Its conduction edge passes over up to as many empty levels that are spread over fewer than ten atoms.", "run_times": ["r²SCAN and HSE06 on the channel's crystal (8 atoms): 8 s on 16 vCPUs (Intel Xeon).", "melt, quench and vibrations of the glass with PET-MAD, 6 runs (96 atoms): 1,826 to 2,094 s each on 4 vCPUs (AMD EPYC).", "r²SCAN relaxation of the glass in the DFT code, 6 runs (96 atoms): 164 to 780 s each on 16 vCPUs (AMD EPYC).", "levels of the glass in the DFT code, once with HSE06 and twice with dielectric-dependent PBE0, 6 runs (96 atoms): 174 to 640 s each on 16 vCPUs (AMD EPYC, Intel Xeon).", "melt and quench of the insulator on the channel with PET-MAD, 10 runs (276 atoms): 611 to 3,280 s each on 16 vCPUs (AMD EPYC, Intel Xeon).", "r²SCAN relaxation of the stack in the DFT code, 10 runs (372 atoms): 207 to 531 s each on 16 vCPUs (AMD EPYC, Intel Xeon)."]}